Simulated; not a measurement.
{"formula": "Au2PuCl6", "space_group": "C2/c", "property": "relaxed structure and formation energy", "method": {"name": "r²SCAN+rVV10", "program": "dft", "known_error": "On compounds of Pa to Cm in our tests, with or without rVV10, it missed over 50 measured formation enthalpies by 0.07 to 0.08 eV per atom and 147 volumes by 2.2% on average."}, "notes": ["The values with spin–orbit coupling rest on a further run, with no atom moved and the spins started along c. All the others leave it out. With Pa to Cm we haven't tested the coupling's effect on the formation energy against measurement, and it can differ much between functionals and between programs.", "The hull is built from a list of measured and predicted phases of these elements, in the same method. Most of those were relaxed by a learned potential and then loosely by DFT, which in a few left the potential's cell as it was.", "In our tests the cohesive energies of 22 transition metals missed by 0.4 eV per atom on average, and a compound carries its elements' errors in proportion.", "In our tests the cohesive energies of Th to Cm missed by up to 1 eV per atom.", "The density takes Pu's mass number as 244.", "The states at the Fermi level are averaged over about 0.1 eV.", "A label such as Cl1 counts that element's sites, in the structure's order.", "The formation energy is relative to fcc Au, distorted δ-Pu (not its usual form, antiferromagnetic in r²SCAN+rVV10, unlike the real metal) and Cl₂ molecules.", "Our list of phases has no other structure of this formula, so none was compared.", "A partly filled 5f shell has several states in r²SCAN, and a calculation can end in one that is up to 0.1 eV per atom above the lowest, with another gap and another ranking of the magnetic orders.", "The moments on plutonium are the spins alone, without the orbital moment, which opposes the spin and is usually as large or larger. The real moments on plutonium, and their order, may be quite different, or they may vanish.", "Plutonium has no stable isotope, so this crystal is radioactive.", "r²SCAN puts the filled 5f levels of plutonium too high and the empty ones too low, which can close a gap, and then makes its magnetic order unreliable.", "Without a U, r²SCAN+rVV10 can turn an insulating oxide or halide with moments into a metal.", "r²SCAN+rVV10 can give a metal moments that are too large, or that the real one lacks, and can choose the wrong order."], "caution": "Some of these results are doubtful; see the notes after them.", "values": {"formation_energy_eV_per_atom": -1.258, "energy_above_hull_meV_per_atom": 77, "cohesive_energy_eV_per_atom": 3.39, "band_gap_eV": 0.0, "states_at_fermi_level_per_eV_per_atom": 0.47, "unenhanced_sommerfeld_coefficient_mJ_per_K2_per_mol_of_atoms": 1.1, "density_g_per_cm3": 5.79, "volume_Å3_per_atom": 27.11, "magnetic_order": "ferromagnetic", "kind_of_order_is_decided_in_this_method": false, "net_moment_μB_per_formula_unit": 4.18, "formation_energy_with_spin_orbit_eV_per_atom": -1.256, "band_gap_with_spin_orbit_eV": 0.0, "states_at_fermi_level_with_spin_orbit_per_eV_per_atom": 0.5, "dimensions_of_bonding": 1, "is_polar": false, "nearest_neighbours_Å": {"Au–Cl": 2.31, "Pu–Cl": 2.5}, "neighbours": {"Au": "2 Cl at 2.31 Å (175° apart) and 1 Au at 3.00 Å [1 more Cl at 3.37 Å]", "Pu": "6 Cl (2 at 2.50, 2 at 2.68 and 2 at 2.74 Å) [PuCl₆ octahedron, angles 80 to 100°]", "Cl1": "2 Pu at 2.68 and 2.74 Å (100° apart)", "Cl2": "1 Pu at 2.50 Å", "Cl3": "2 Au at 2.31 Å (87° apart)"}, "lowest_mixture_of_other_formulas": [{"formula": "PuCl4", "space_group": "C2/c", "share_of_atoms": 0.556, "formation_energy_eV_per_atom": -2.151, "structure_is_by_analogy": true}, {"formula": "AuCl2", "space_group": "P-1", "share_of_atoms": 0.333, "formation_energy_eV_per_atom": -0.421, "structure_is_from": "the Materials Project"}, {"formula": "Au", "share_of_atoms": 0.111}], "energy_above_that_mixture_meV_per_atom": 77}, "structure": {"cell": {"a": 12.509, "b": 12.362, "c": 6.376, "beta": 98.13}, "sites": [["Au", "8f", 0.1181, 0.0016, 0.3356], ["Pu", "4e", 0, 0.3921, 0.25], ["Cl", "8f", 0.1171, 0.4381, 0.6248], ["Cl", "8f", 0.1255, 0.2617, 0.1111], ["Cl", "8f", 0.1263, 0.1347, 0.5915]], "relaxed_in": "r²SCAN+rVV10", "before_relaxation": {"source": "a calculated one from the Alexandria database", "space_group": "C2/c", "cell": {"a": 13.871, "b": 13.89, "c": 6.841, "beta": 100.78}, "sites": [["Au", "8f", 0.1126, 0.0008, 0.3063], ["Pu", "4e", 0, 0.418, 0.25], ["Cl", "8f", 0.1056, 0.4409, 0.6181], ["Cl", "8f", 0.1127, 0.2953, 0.1507], ["Cl", "8f", 0.1186, 0.1127, 0.5603]]}}, "notes_on_the_results": {"notes": ["DFT reaches this structure both by itself and after a learned potential has taken the relaxation's first steps. No distortion of lower symmetry was looked for, except any that an order of spins or orbitals brings, so the crystal may be unstable against one.", "Another state ties with parallel spins, which are shown by convention.", "The crystal's relaxation moved far from the starting structure.", "Through its 6 Cl, Pu shares edges with 2 Pu. That count leaves out Au.", "The strongest bonds, judged by their lengths, form chains, and the shortest contact between those is Au–Cl at 3.37 Å.", "The magnetic order is undecided, since the lowest states are too close to rank with confidence."]}, "run_times": {"relaxation_and_ground_state": ["The learned potential PET-OMat, first guess at the structure, which DFT may not use (18 atoms): 10 s on 4 vCPUs (AMD EPYC).", "r²SCAN+rVV10 single point, 19 runs (spin-polarised): from 34 s (18 atoms, 16 k-points) to 4.6 min (36 atoms, 32 k-points, light settings) on 16 vCPUs, summing to 47 min.", "r²SCAN+rVV10 relaxation, 7 runs (spin-polarised): from 6.0 min (18 atoms, 192 k-points, 2 steps) to 22 min (18 atoms, 90 k-points, 16 steps) on 16 vCPUs (Intel Xeon), summing to 81 min.", "r²SCAN+rVV10 single point with band energies, 2 runs (18 atoms, 192 k-points, spin-polarised): 81 s (bands at 18 k-points) and 3.1 min (bands at 150 k-points) on 16 vCPUs (AMD EPYC).", "r²SCAN+rVV10 single point with density of states (18 atoms, 48 k-points, 384-point k-mesh for the density of states, spin-polarised): 46 s on 16 vCPUs (AMD EPYC).", "r²SCAN+rVV10+SOC single point with density of states (18 atoms, 48 k-points, 384-point k-mesh for the density of states): 6.5 min on 16 vCPUs (AMD EPYC).", "Together these used 37 vCPU-hours."]}}